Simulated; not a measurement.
{"material": "amorphous Si₉₄Sr₆ oxynitride with 39% N", "family": "silicate glasses and oxynitrides", "design": {"base": "Si", "second": "Sr", "second_percent": 6, "third": null, "third_percent": 0, "fourth": null, "fourth_percent": 0, "nitrogen": 39}, "nominal_atomic_percent": {"N": 24.13, "O": 37.75, "Si": 35.83, "Sr": 2.29}, "method": "One cell of this glass, which learned potentials quenched from the melt and DFT then relaxed. One cell's values scatter about the glass's. Springs kept the hot anions from pairing. So fast a quench leaves more disorder than a real glass has, and the composition may really crystallise or unmix. VASP then calculated the cells in r²SCAN+rVV10 at one k-point, without spin. A cell counts as relaxed if no force is over 0.15 eV/Å. A learned potential proposes how the ions follow a strain or a field, and directions in which it slides are pinned. That can leave one cell's modulus a fifth too high. The moduli are Voigt's averages, an upper bound. Neighbours are counted within 1.32 times the cation's usual distance to its three nearest anions, and their means are over the cations. The mean bond length averages each kind of bond's median. The formation energy is from the elements' crystals and molecules, whose runs had their own cutoff and k-meshes, with no correction. The electrons' responses are plain r²SCAN's. The spectrum is of independent electrons on a finer mesh, with the empty bands raised by HSE06's shift. Tauc's line is fitted where α is 30,000 to 200,000 per cm, and no gap is given where it ends well below the cells' lowest transitions. The index is at 633 nm, from ε∞ in a finite field, with that spectrum's dispersion.", "check_against_measurements": {"summary": "Against measurements on dense films and bulk glasses of oxides and oxynitrides, this method's mean error, and its root-mean-square error in a change, were: density 1% low and 5% (45 cases); Young's modulus 18% low and 21% (29 cases); index 1% high and 3% (34 cases); dielectric constant κ 3% low and 37% (76 cases); Tauc gap 13% low and 23% (31 cases, and 1 with no value). Over amorphous materials of all sorts, they were 1% high and 2% for 50 bond lengths, and 1% high and 13% for 53 coordination numbers. No formation energy or thermal conductivity was compared.", "properties": {"density": {"bar": "met", "least_change_taken_as_resolved": "12%"}, "Young's modulus": {"bar": "missed, with an error in a change of 21% (23% among films), against a bar of 11% and 64% for predicting no change", "least_change_taken_as_resolved": "26%"}, "refractive index": {"bar": "missed, with an error in a change of 4.1% among films, against a bar of 3.5% and 19% for predicting no change", "least_change_taken_as_resolved": "7%"}, "dielectric constant κ": {"bar": "missed, with an error in a change of 37% (45% among films), against a bar of 15% and 90% for predicting no change", "least_change_taken_as_resolved": "57%"}, "Tauc gap": {"bar": "missed, with an error in a change of 23%, against a bar of 9% and 39% for predicting no change", "least_change_taken_as_resolved": "26%"}, "mean bond length": {"bar": "missed, with an error in a change of 2.7% among films, against a bar of 2% and 22% for predicting no change", "least_change_taken_as_resolved": "4%"}, "mean coordination number": {"bar": "missed, with an error in a change of 13% (15% among films), against a bar of 10% and 69% for predicting no change", "least_change_taken_as_resolved": "17%"}}}, "atoms_in_the_cell": {"N": 24, "O": 38, "Si": 36, "Sr": 2}, "density_g_per_cm3": 2.71, "youngs_modulus_gpa": 127.484, "mean_coordination": 4.184, "mean_bond_length_angstrom": 1.792, "formation_energy_ev_per_atom": -2.156, "bulk_modulus_gpa": 82.454, "shear_modulus_gpa": 51.309, "failures": [], "structure_from_the_learned_potential": {"cubic_cell_side_angstrom": 10.939, "positions_angstrom": {"N": [[6.113, 0.288, 8.173], [6.447, 2.575, 8.995], [3.195, 6.598, 9.004], [9.881, 8.517, 6.293], [7.584, 2.322, 4.925], [3.822, 9.055, 4.078], [10.247, 9.886, 1.548], [9.485, 6.158, 4.384], [1.575, 3.424, 9.234], [8.706, 0.43, 3.487], [7.631, 6.476, 2.243], [7.41, 10.103, 1.525], [0.724, 5.405, 10.491], [4.488, 10.788, 1.721], [6.906, 4.952, 4.432], [0.944, 4.913, 5.111], [0.366, 1.232, 2.62], [8.997, 5.698, 10.912], [0.89, 7.777, 4.277], [2.067, 9.785, 2.54], [10.346, 2.312, 5.098], [3.804, 1.917, 7.762], [0.065, 10.382, 4.298], [8.723, 1.612, 7.435]], "O": [[2.84, 7.171, 2.316], [4.937, 4.688, 9.315], [8.058, 0.631, 9.986], [6.021, 9.775, 10.58], [6.27, 7.736, 4.349], [8.726, 9.11, 10.389], [1.877, 2.93, 3.902], [8.868, 4.192, 6.219], [3.471, 0.745, 4.292], [9.147, 7.087, 8.537], [7.469, 8.929, 7.642], [2.443, 9.436, 8.849], [2.847, 7.78, 6.93], [1.058, 3.445, 1.292], [2.973, 1.891, 1.707], [9.086, 8.571, 3.428], [4.529, 1.397, 10.374], [1.16, 5.721, 7.652], [4.912, 8.721, 8.515], [1.662, 2.726, 6.53], [0.1, 10.243, 9.865], [10.405, 6.567, 1.99], [5.29, 9.492, 6.214], [2.313, 0.204, 10.85], [6.235, 10.511, 4.101], [8.188, 3.898, 2.294], [6.316, 2.15, 2.967], [3.603, 5.152, 6.515], [9.955, 4.586, 8.611], [7.817, 6.663, 6.391], [0.001, 7.836, 10.781], [1.474, 0.83, 8.32], [6.695, 4.421, 0.265], [7.404, 5.092, 8.778], [4.608, 6.658, 0.252], [5.309, 8.326, 1.91], [5.021, 5.917, 2.801], [3.185, 4.584, 0.211]], "Si": [[6.011, 9.613, 7.696], [8.787, 9.994, 2.468], [5.741, 9.737, 1.264], [7.269, 3.416, 3.589], [7.557, 1.307, 8.529], [6.407, 4.123, 9.597], [10.261, 1.016, 4.023], [6.42, 6.33, 3.5], [0.863, 3.278, 5.194], [1.59, 10.661, 9.497], [0.225, 6.22, 4.652], [2.726, 6.129, 7.35], [8.862, 2.537, 6.106], [3.406, 8.178, 8.455], [7.121, 0.977, 3.909], [10.487, 8.872, 4.856], [8.271, 5.451, 5.446], [7.884, 5.086, 1.148], [1.582, 2.377, 2.4], [2.359, 8.308, 3.388], [0.566, 10.486, 2.566], [5.063, 1.547, 8.8], [8.636, 7.866, 7.18], [5.454, 9.123, 4.657], [10.257, 9.278, 10.87], [2.197, 2.314, 8.047], [7.603, 10.221, 10.716], [3.531, 10.56, 3.169], [3.628, 0.857, 0.631], [8.844, 5.633, 9.177], [3.949, 5.626, 10.142], [4.375, 7.007, 1.784], [10.541, 6.358, 0.36], [0.586, 4.822, 8.854], [9.118, 6.945, 2.927], [1.682, 4.075, 10.882]], "Sr": [[2.697, 10.512, 6.278], [4.161, 3.162, 5.461]]}}, "structure_relaxed_by_dft": {"cubic_cell_side_angstrom": 10.928, "positions_angstrom": {"N": [[6.116, 0.288, 8.16], [6.453, 2.571, 8.974], [3.196, 6.588, 8.989], [9.87, 8.5, 6.288], [7.579, 2.316, 4.926], [3.819, 9.052, 4.08], [10.229, 9.876, 1.539], [9.468, 6.134, 4.373], [1.586, 3.432, 9.22], [8.694, 0.426, 3.493], [7.618, 6.47, 2.231], [7.404, 10.083, 1.524], [0.725, 5.403, 10.477], [4.483, 10.784, 1.715], [6.896, 4.947, 4.429], [0.946, 4.919, 5.141], [0.373, 1.232, 2.62], [8.991, 5.688, 10.904], [0.888, 7.773, 4.27], [2.069, 9.775, 2.532], [10.336, 2.315, 5.092], [3.808, 1.912, 7.739], [0.054, 10.37, 4.285], [8.741, 1.595, 7.434]], "O": [[2.834, 7.162, 2.306], [4.912, 4.649, 9.308], [8.054, 0.627, 9.984], [6.006, 9.771, 10.567], [6.272, 7.728, 4.34], [8.707, 9.085, 10.375], [1.875, 2.948, 3.892], [8.839, 4.184, 6.223], [3.46, 0.757, 4.292], [9.147, 7.075, 8.534], [7.472, 8.923, 7.65], [2.457, 9.435, 8.85], [2.84, 7.779, 6.918], [1.045, 3.461, 1.296], [2.965, 1.896, 1.704], [9.067, 8.557, 3.427], [4.521, 1.416, 10.356], [1.152, 5.719, 7.644], [4.911, 8.709, 8.506], [1.669, 2.711, 6.517], [0.097, 10.229, 9.848], [10.397, 6.56, 1.995], [5.297, 9.481, 6.209], [2.306, 0.211, 10.849], [6.228, 10.502, 4.092], [8.18, 3.889, 2.294], [6.3, 2.153, 2.97], [3.602, 5.143, 6.508], [9.939, 4.57, 8.604], [7.809, 6.658, 6.392], [0.008, 7.828, 10.769], [1.482, 0.829, 8.315], [6.683, 4.415, 0.264], [7.382, 5.1, 8.771], [4.611, 6.658, 0.24], [5.303, 8.318, 1.909], [5.013, 5.902, 2.793], [3.181, 4.588, 0.229]], "Si": [[6.012, 9.601, 7.69], [8.777, 9.98, 2.472], [5.733, 9.73, 1.265], [7.261, 3.415, 3.594], [7.561, 1.3, 8.522], [6.395, 4.115, 9.585], [10.251, 1.018, 4.018], [6.411, 6.323, 3.493], [0.865, 3.282, 5.189], [1.59, 10.652, 9.495], [0.221, 6.212, 4.643], [2.718, 6.125, 7.338], [8.855, 2.531, 6.108], [3.406, 8.167, 8.447], [7.115, 0.979, 3.904], [10.501, 8.866, 4.865], [8.257, 5.445, 5.444], [7.874, 5.076, 1.144], [1.573, 2.386, 2.393], [2.36, 8.3, 3.383], [0.567, 10.474, 2.555], [5.067, 1.55, 8.782], [8.631, 7.857, 7.183], [5.449, 9.11, 4.653], [10.239, 9.265, 10.855], [2.203, 2.315, 8.038], [7.593, 10.206, 10.71], [3.527, 10.557, 3.167], [3.631, 0.869, 0.63], [8.83, 5.623, 9.168], [3.946, 5.616, 10.13], [4.369, 6.996, 1.775], [10.535, 6.352, 0.365], [0.58, 4.819, 8.846], [9.101, 6.933, 2.923], [1.681, 4.075, 10.873]], "Sr": [[2.704, 10.514, 6.274], [4.153, 3.155, 5.436]]}}, "run_times": ["melt and quench on the learned potential PET-MAD-S 1.6 (with VASP's single points, to correct its pressure), 6 runs (99 to 100 atoms): 3,625 to 7,124 s each on 4 vCPUs (AMD EPYC, Intel Xeon).", "r²SCAN+rVV10 relaxation in VASP, 6 runs (99 to 100 atoms): 233 to 699 s each on 16 vCPUs (AMD EPYC).", "r²SCAN response to a field in VASP, 4 runs (99 to 100 atoms): 870 to 1,582 s each on 16 vCPUs (AMD EPYC).", "r²SCAN response to a field in VASP (again, by damped steps, as the Born charges had missed their sum rule) (100 atoms): 2,445 s on 16 vCPUs (AMD EPYC).", "r²SCAN+rVV10 force constants in VASP, 4 runs (99 to 100 atoms): 522 to 608 s each on 16 vCPUs (AMD EPYC, Intel Xeon).", "r²SCAN+rVV10 elastic constants in VASP, 6 runs (99 to 100 atoms): 668 to 1,102 s each on 16 vCPUs (AMD EPYC).", "HSE06 levels in VASP, 4 runs (99 to 100 atoms): 113 to 273 s each on 16 vCPUs (AMD EPYC).", "r²SCAN optical spectrum in VASP, 4 runs (99 to 100 atoms): 523 to 1,434 s each on 16 vCPUs (AMD EPYC)."]}